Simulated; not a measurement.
{"formula": "C14H10F3NO", "space_group": "P-1", "property": "orbital make-up of the electronic states", "method": {"name": "r²SCAN+rVV10, with Löwdin's projections of the states", "program": "our DFT code", "known_error": "In our tests on 61 crystals, our DFT code and VASP agreed within 0.05 eV on a centre and 1 point on a share nine times in ten, but another choice of orbitals often changes a share by 10 to 60% of itself, and typically moves a centre by 0.1 eV, or by 0.3 for an early metal's d and 0.7 for a metal's p."}, "notes": ["Our DFT code projects the states on free atoms' orbitals, made orthogonal by Löwdin's method, and our own script averages over energy, so counts and shares are approximate.", "A shell's centre is the mean energy of the middle 80% of its filled states, over all its element's atoms, and its marks are the means around their 10% and 90% points. Its count includes its share of the bonds, so a formally empty shell has one too.", "Energies are from the valence-band top, and states are counted down to −12 eV. A shell may have gaps between its marks, so its centre is a mean and needn't be a level. Weight in a distant band can pull a mark far out, and the centre too.", "The shares of the highest filled and the lowest empty state are means over any states that are degenerate with them. Those within 0.3 eV can differ, since a flatter band nearby can outweigh that state.", "The rest of the states lies in shells that aren't named, such as most elements' outer s, or in no orbital, as between the atoms.", "The remaining notes are on the crystal's structure and ground state.", "In a crystal of molecules, the gap in r²SCAN+rVV10 was typically 35 to 45% narrower than by G₀W₀ in our tests."], "caution": "Some of these results are doubtful; see the notes after them.", "structure": {"cell": {"a": 5.397, "b": 7.358, "c": 14.038, "alpha": 75.99, "beta": 81.54, "gamma": 89.23}, "sites": [["C", "2i", 0.0573, 0.1619, 0.3362], ["C", "2i", 0.0546, 0.7674, 0.8287], ["C", "2i", 0.1117, 0.1592, 0.2369], ["C", "2i", 0.1662, 0.7617, 0.6288], ["C", "2i", 0.1836, 0.6526, 0.2446], ["C", "2i", 0.1941, 0.6569, 0.3421], ["C", "2i", 0.277, 0.6922, 0.7935], ["C", "2i", 0.335, 0.6889, 0.694], ["C", "2i", 0.3485, 0.7411, 0.0651], ["C", "2i", 0.3777, 0.7342, 0.1703], ["C", "2i", 0.4012, 0.7396, 0.3657], ["C", "2i", 0.403, 0.1832, 0.7091], ["C", "2i", 0.4252, 0.7465, 0.4693], ["C", "2i", 0.415, 0.1837, 0.8071], ["H", "2i", 0.0094, 0.7674, 0.9063], ["H", "2i", 0.0252, 0.5857, 0.2265], ["H", "2i", 0.0458, 0.7713, 0.4959], ["H", "2i", 0.0418, 0.593, 0.3993], ["H", "2i", 0.19, 0.11, 0.3868], ["H", "2i", 0.2861, 0.1006, 0.2106], ["H", "2i", 0.2436, 0.1192, 0.69], ["H", "2i", 0.2654, 0.1194, 0.8653], ["H", "2i", 0.408, 0.6342, 0.8439], ["H", "2i", 0.5071, 0.6289, 0.6676], ["O", "2i", 0.3683, 0.2525, 0.5033], ["N", "2i", 0.2033, 0.7542, 0.5285], ["F", "2i", 0.1682, 0.8632, 0.0351], ["F", "2i", 0.2763, 0.5744, 0.0532], ["F", "2i", 0.4413, 0.2037, 0.9993]], "relaxed_in": "r²SCAN+rVV10", "starting_structure": "a measured one from the Crystallography Open Database"}, "values": {"filled_shells": {"C 2p": {"electrons_per_atom": 2.7, "centre_eV": -4.85, "lower_mark_eV": -9.7, "upper_mark_eV": -1.0}, "H 1s": {"electrons_per_atom": 0.7, "centre_eV": -5.83, "lower_mark_eV": -9.8, "upper_mark_eV": -3.0}, "O 2p": {"electrons_per_atom": 4.7, "centre_eV": -3.12, "lower_mark_eV": -6.6, "upper_mark_eV": -0.7}, "N 2p": {"electrons_per_atom": 3.7, "centre_eV": -5.97, "lower_mark_eV": -10.6, "upper_mark_eV": -0.8}, "F 2p": {"electrons_per_atom": 5.1, "centre_eV": -6.14, "lower_mark_eV": -9.6, "upper_mark_eV": -4.3}}, "shares_within_0.3_eV_of_the_valence_band_top_percent": {"C 2p": 69, "N 2p": 20, "O 2p": 9, "the rest": 1}, "shares_within_0.3_eV_of_the_conduction_band_bottom_percent": {"C 2p": 81, "O 2p": 9, "N 2p": 4, "F 2p": 2, "the rest": 4}, "shares_of_the_highest_filled_state_percent": {"C 2p": 72, "N 2p": 19, "O 2p": 8, "the rest": 1}, "shares_of_the_lowest_empty_state_percent": {"C 2p": 82, "O 2p": 9, "N 2p": 3, "F 2p": 2, "the rest": 4}}, "ground_state": {"method": "r²SCAN+rVV10", "program": "our DFT code", "energy_above_hull_meV_per_atom": 246, "magnetic_order": "none"}, "notes_on_the_results": {"notes": ["What a shell has below the lowest energy that is counted, as in the 2s bands of N, O and F, is left out, so its count can be short. That limit may run through a band here, so the marks and centres of N 2p may depend on it.", "The remaining notes are on the crystal's structure and ground state.", "Its volume ends 6% smaller than in the measured structure from which it began. The calculation leaves out thermal and zero-point expansion."]}, "run_times": {"this_property": ["Our DFT code, r²SCAN+rVV10 single point with density of states (58 atoms, 60 k-points, 440-point k-mesh for the density of states): 1.9 min on 16 vCPUs (AMD EPYC)."]}}